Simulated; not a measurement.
{"formula": "Nb2AlC", "space_group": "P6_3/mmc", "property": "electron–phonon coupling and superconductivity", "method": {"name": "Harmonic phonons and their coupling to the electrons by linear response in r²SCAN, without spin–orbit coupling, and then the isotropic Eliashberg equations, with an assumed μ* of 0.13, the conventional value (arXiv:cond-mat/9604124), which we take at the phonons' root mean square energy", "program": "dft", "known_error": "In our tests on 39 superconductors it gave 0.3 to 5.5 times the measured transition temperature, and typically 1.3 times, on 20 its λ was typically 1.5 times the value inferred from experiment, and a few metals that hardly superconduct, or don't, got transitions of up to 12 K."}, "notes": ["The mesh of phonons stands for a supercell 12 Å wide. The electrons' smearing of 0.4 eV, with which the phonons were calculated, can hide a weak charge-density wave. For the sums over the Fermi surface, the phonons and their coupling were interpolated onto a much denser mesh.", "A transition temperature of zero means that none was found down to 0.1 K.", "Our own script gets the gap at 0 K, which is Δ and not 2Δ, from the isotropic transition by Mitrović's fit, the coherence length from that gap, and the penetration depth from λ and the plasma energy, as means over directions for a crystal without defects."], "caution": "Some of these results are doubtful; see the notes after them.", "structure": {"cell": {"a": 3.104, "c": 13.954}, "sites": [["Nb", "4f", "1/3", "2/3", 0.5894], ["Al", "2c", "1/3", "2/3", 0.25], ["C", "2a", 0, 0, 0]], "relaxed_in": "r²SCAN", "starting_structure": "a calculated one from the Materials Project"}, "values": {"electron_phonon_coupling_lambda": 0.35, "lambda_by_the_element_that_moves": {"Nb": 0.21, "Al": 0.08, "C": 0.06}, "three_lowest_branches_share_of_lambda_percent": 20, "most_strongly_coupled_share_of_the_zone_that_gives_half_of_lambda_percent": 36, "superconducting_temperature_K": 0.14, "superconducting_temperature_at_other_mu_star_K": {"0.10": 0.45, "0.16": 0}, "superconducting_temperature_anisotropic_K": 0.16, "superconducting_temperature_by_mcmillans_formula_K": 0.15, "superconducting_temperature_by_allen_and_dynes_formula_K": 0.16, "superconducting_gap_meV": 0.021, "london_penetration_depth_nm": 48, "coherence_length_nm": 4300, "sommerfeld_coefficient_with_phonon_enhancement_mJ_per_K2_per_mol_of_formula_units": 4.9, "states_of_both_spins_at_fermi_level_per_eV_per_atom": 0.39, "plasma_energy_eV": 4.8, "root_mean_square_fermi_speed_1e6_m_per_s": 0.57, "coupling_weighted_logarithmic_mean_phonon_energy_meV": 27, "coupling_weighted_root_mean_square_phonon_energy_meV": 38, "lambda_times_mean_square_phonon_energy_meV2": 500, "phonon_energy_below_which_half_of_lambda_lies_meV": 25, "highest_phonon_energy_meV": 80}, "measured": ["The measured resistivity is 29 μΩ cm, at 300 K, on a polycrystal (quoted by Champagne et al., The Journal of Physical Chemistry C, 2020).", "The measured superconducting critical temperature is about 0.44 K (quoted by Wang et al., arXiv:2201.00298, 2022).", "A measured resistivity includes scattering by defects, and in a magnet by spins.", "Measured: Sommerfeld coefficient 1.5 mJ/(K²·mol of atoms) (MAX phase, low-temperature heat capacity)."], "ground_state": {"method": "r²SCAN", "program": "dft", "energy_above_hull_meV_per_atom": 1, "magnetic_order": "none"}, "notes_on_the_results": {"notes": ["The anisotropic transition temperature is from equations that let the gap vary over the Fermi surface, and follow the density of states away from the Fermi level. At a quarter of that temperature, the middle 90% of the states at the Fermi level have gaps of 0.018 to 0.030 meV, a spread of 49% of their mean. With a transition under 1 K, that spread is unsure, and isn't among the values.", "With an eighth of the points on the mesh for the Fermi surface, λ comes out 5% higher, and the transition within 0.1 K. The full mesh's density of states is within 3% of the converged one. The phonons' own mesh wasn't refined. At q = (0, 0, 0.5) and q = (0.5, 0, 0.5) in the reciprocal axes of the cell that is given, where a distortion would double the primitive cell, the phonons are merely interpolated, so an instability there could be missed."]}, "run_times": {"this_property": ["r²SCAN single point, 2 runs (8 atoms): 4 s (128 k-points) and 7 s (1,024 k-points) on 4 vCPUs (Intel Xeon 6975P-C).", "r²SCAN relaxation (8 atoms, 432 k-points, 2 steps): 3 s on 16 vCPUs (AMD EPYC).", "r²SCAN DFPT electron–phonon coupling with its ground state, Boltzmann resistivity and Eliashberg equations (8 atoms, 432 k-points, 16-point q-mesh, 8,192-point fine k- and q-mesh): 7.6 min on 60 vCPUs (AMD EPYC).", "Together these used 7.6 vCPU-hours."]}}